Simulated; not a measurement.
{"what": "The passage of one K atom through monolayer 1H-WSe₂ with O in place of one Se of the upper face.", "series": ["Metals through monolayer 1H-WSe₂ with O in place of one Se of the upper face (the metal changes)", "K through openings in monolayer 1H-WSe₂ (the opening changes)", "K through sheets with O in place of one chalcogen of the upper face (the sheet changes)"], "method": "Plane-wave PAW DFT in our DFT code, with a smooth cutoff about 540 eV, Gaussian smearing of 0.01 eV, a dipole correction and a search for lower electronic states at each minimum and top. Structures, and every value that names no other method, are from r²SCAN+rVV10 on Γ alone, at its own lattice constant. The values of HSE06+rVV10, rev-vdW-DF2, RPBE are single points at those structures, and not their own minima or saddles. HSE06's rVV10 has our DFT code's own fitted damping. RPBE has no dispersion. Each value under energies includes the change that r²SCAN+rVV10 gave on a Γ-centred 3×3 k-mesh. The periodic cell is neutral, with one guest, and the sheet free-standing, with no substrate, metal film or field. Energies are static, with no zero-point or thermal terms, and with collinear spin and no spin–orbit coupling.", "search": "The learned potential PET-MAD-S 1.6 proposed the structures: it dropped the atom on up to ten spots of each face (or of one, where they're alike) and put it at 16 random places in the sheet, all within 2.5 Å of the defect's middle, and relaxed 8 ways through, of which 2 had their minima relaxed in DFT. The minima and tops given here were then relaxed in r²SCAN+rVV10, with every atom free and the cell fixed, the tops by a climbing elastic band. The atom was also dropped into the widest channel in r²SCAN+rVV10 itself. The path is the lowest over all those hops, which may be joined through copies by symmetry. Hops that looked far lower than the highest weren't climbed. No path was tried on which the atom stays behind in place of one of the sheet's, so a lower route may exist.", "lab_check": "The barriers are unchecked, as we found no measured one for a metal's passage through a known opening. Against related measurements, mostly on supported sheets or bulk crystals, r²SCAN+rVV10 missed two of our marks. Taking a top under the free atom's energy plus 0.3 eV as passable, it gave 4 of 5 reported outcomes (3 of them inferred with DFT's help), but not the only one that was blocked, Au at bilayer silica. For K on graphene it gave a binding 46% (0.46 eV) stronger, and a height just over 7% lower, than those on graphite, against marks of 25% and 7%. It met our marks on 6 bond lengths in graphene's holes (1.2% off on average; 4 are EXAFS fits of N-doped carbon powders) and on adatoms' sites and magnetism (5 of 6 right, but not Co's site).", "known_errors": "The search can miss a lower path or minimum. A second one, with other random starts and twice the effort, moved 5 of 58 random cases' barriers by over 0.1 eV: one down by 0.4 eV (53%), and four up by 8 to 14%. Another learned potential led DFT to a barrier over 0.1 eV lower in 2 of 27 (by 4 to 5%), and to such a deeper minimum in 1 of 28 (by 7% of its binding). Cells about twice as large moved 10 barriers by 0.05 eV on average (1.5% of their mean, but 45% of the smallest), and their binding energies by up to 7%, though the cases that depend most on the k-mesh weren't among them. In 4 cases VASP, on the same structures, differed by up to 0.02 eV in the barrier (at most 8%) and up to 0.13 eV in the binding energy (29% of that one).", "definitions": "A minimum counts if the guest has pulled none of the sheet's atoms from its place and lies within 3.3 Å of the defect's axis, or else only where no other was found. A landing is the lowest such one that an atom dropped from that side relaxed into, which can lie within the sheet, or at which the proposed paths stopped at over 2.2 Å from the middle on that side, if the way from there has the same top. A barrier is the path's top over that landing, so it leaves out the energy to get away again afterwards. The binding energy is the free atom's and the empty sheet's, less that of the deepest minimum that counts, which needn't lie on the path. A height is over the sheet's middle plane, as that lies about the atom. The solid metal is bcc K.", "empty_sheet": {"cell": "W27Se53O1", "unstrained_lattice_constant_A": 3.299, "faces_are_alike": false, "widest_straight_channel_radius_to_the_nuclei_A": 1.84, "cell_moment_muB": {"r²SCAN+rVV10": 0.0, "HSE06+rVV10": 0.0, "rev-vdW-DF2": 0.0, "RPBE": 0.0}, "highest_filled_and_lowest_empty_level_from_the_upper_vacuum_eV": {"r²SCAN+rVV10": [-5.39, -3.72], "HSE06+rVV10": [-5.61, -3.57]}, "about": "This is the lowest form that was found from starts near the plain cut. One whose atoms have hopped to other sites could be lower.", "largest_move_as_the_opening_relaxed_A": 0.24}, "free_atom_moment_muB": {"r²SCAN+rVV10": 1.0, "HSE06+rVV10": 1.0, "rev-vdW-DF2": 1.0, "RPBE": 1.0}, "energies": {"barrier_from_above_eV": {"r²SCAN+rVV10": 8.09, "HSE06+rVV10": 7.81, "rev-vdW-DF2": 7.9, "RPBE": 8.24}, "barrier_from_below_eV": {"r²SCAN+rVV10": 7.48, "HSE06+rVV10": 7.21, "rev-vdW-DF2": 7.31, "RPBE": 7.75}, "binding_energy_eV": {"r²SCAN+rVV10": 1.79, "HSE06+rVV10": 1.7, "rev-vdW-DF2": 1.46, "RPBE": 0.93}, "top_over_the_free_atom_eV": {"r²SCAN+rVV10": 6.29, "HSE06+rVV10": 6.1, "rev-vdW-DF2": 6.44, "RPBE": 7.31}, "deepest_minimum_over_the_solid_metal_eV": {"r²SCAN+rVV10": -0.87}, "top_over_the_solid_metal_eV": {"r²SCAN+rVV10": 7.21}, "deepest_minimum_over_an_adatom_on_the_perfect_sheet_eV": {"r²SCAN+rVV10": -0.57, "HSE06+rVV10": -0.56, "rev-vdW-DF2": -0.56, "RPBE": -0.47}, "top_over_an_adatom_on_the_perfect_sheet_eV": {"r²SCAN+rVV10": 7.51, "HSE06+rVV10": 7.25, "rev-vdW-DF2": 7.34, "RPBE": 7.77}}, "agreement": {"barrier_from_above": "The 4 functionals span 0.43 eV (5% of r²SCAN+rVV10's value), and agree on the sign.", "binding_energy": "The 4 functionals span 0.86 eV (48% of r²SCAN+rVV10's value), and agree on the sign.", "top_over_the_free_atom": "The 4 functionals span 1.21 eV (19% of r²SCAN+rVV10's value), and agree on the sign."}, "rates": {"about": "log₁₀ of the passages a second of an atom at the upper landing, by Arrhenius's law with an assumed, and not calculated, attempt frequency of 10¹³ per second. It leaves out getting away on the far side, and the atom's leaving by easier ways.", "at_100_C": {"r²SCAN+rVV10": -96.3, "HSE06+rVV10": -92.5, "rev-vdW-DF2": -93.7, "RPBE": -98.3, "spread_in_decades": 5.8}, "at_400_C": {"r²SCAN+rVV10": -47.6, "HSE06+rVV10": -45.5, "rev-vdW-DF2": -46.1, "RPBE": -48.7, "spread_in_decades": 3.2}}, "landing_from_above": {"height_A": 3.56, "nearest_neighbours_A": {"O": [2.48]}, "guest_hirshfeld_moment_muB": 0.0, "guest_bader_charge_e": 0.9, "largest_move_of_a_sheet_atom_A": 0.02, "cell_moment_muB": {"r²SCAN+rVV10": 1.0, "HSE06+rVV10": 1.0, "rev-vdW-DF2": 1.0, "RPBE": 1.0}, "about_the_moments": "On the finer k-mesh r²SCAN+rVV10 gives the cell 0.56 μB, so these moments, and the splitting of any levels, come partly from the coarser one.", "highest_filled_and_lowest_empty_level_from_the_upper_vacuum_eV": {"r²SCAN+rVV10": [-3.14, -3.07], "HSE06+rVV10": [-3.19, -2.94]}}, "landing_from_below": {"height_A": -4.24, "nearest_neighbours_A": {"Se": [3.18, 3.19, 3.3]}, "guest_hirshfeld_moment_muB": 0.0, "guest_bader_charge_e": 0.9, "largest_move_of_a_sheet_atom_A": 0.04, "cell_moment_muB": {"r²SCAN+rVV10": 1.0, "HSE06+rVV10": 1.0, "rev-vdW-DF2": 1.0, "RPBE": 1.0}, "about_the_moments": "On the finer k-mesh r²SCAN+rVV10 gives the cell 0.56 μB, so these moments, and the splitting of any levels, come partly from the coarser one.", "highest_filled_and_lowest_empty_level_from_the_upper_vacuum_eV": {"r²SCAN+rVV10": [-3.82, -3.75], "HSE06+rVV10": [-3.86, -3.61]}}, "top_of_the_path": {"height_A": -0.61, "nearest_neighbours_A": {"O": [2.33], "W": [2.46, 3.02, 3.05, 3.54, 3.57], "Se": [2.63, 2.87, 2.88, 3.42]}, "guest_hirshfeld_moment_muB": 0.03, "guest_bader_charge_e": 0.63, "sheet_bonds_opened": ["O–W from 2.06 to 4.21 Å", "Se–W from 2.54 to 5.03 Å"], "sheet_bonds_made": ["Se–W from 4.29 to 2.64 Å", "Se–W from 4.23 to 2.60 Å"], "largest_move_of_a_sheet_atom_A": 1.8, "cell_moment_muB": {"r²SCAN+rVV10": 1.0, "HSE06+rVV10": 1.0, "rev-vdW-DF2": 1.0, "RPBE": 1.0}, "highest_filled_and_lowest_empty_level_from_the_upper_vacuum_eV": {"r²SCAN+rVV10": [-4.79, -4.36], "HSE06+rVV10": [-5.04, -4.19]}, "energy_of_bending_the_sheet_alone_eV": 6.52}, "path": {"about": "From above to below, in r²SCAN+rVV10, without the finer mesh. Energies count from the landing from above, and the images' include the smearing's entropy.", "steps": [{"minimum_eV": 0.0, "height_A": 3.56, "nearest_neighbours_A": {"O": [2.48]}}, {"hop": "climbed", "top_eV": 8.15, "images_height_A": [3.56, 3.42, 2.75, 0.87, -0.61, -2.69, -4.1, -4.17, -4.23], "images_eV": [0.0, 2.93, 4.25, 7.49, 8.15, 6.56, 4.07, 1.06, 0.59], "images_cell_moment_muB": [1.0, 1.0, 1.0, 1.0, 1.0, 1.0, 1.0, 1.0, 1.0]}, {"minimum_eV": 0.59, "height_A": -4.23, "nearest_neighbours_A": {"Se": [3.22, 3.22, 3.23]}}, {"hop": "not climbed, as it looked far lower than the highest"}, {"minimum_eV": 0.61, "height_A": -4.24, "nearest_neighbours_A": {"Se": [3.18, 3.19, 3.3]}}], "crosses_this_far_from_the_axis_A": 1.2, "higher_paths_tops_eV": [9.15]}, "structures": {"about": "Cartesian positions in Å, from r²SCAN+rVV10, of the guest and of 24 of the sheet's atoms about its way.", "cell": [[14.846, 8.572, 0.0], [-14.846, 8.572, 0.0], [0.0, 0.0, 17.0]], "empty": ["W 3.28 -1.89 -0.03", "W 1.55 0.89 -0.09", "Se 3.20 0.01 1.63", "Se 3.30 0.01 -1.69", "W 4.93 0.96 0.00", "W -1.55 0.89 -0.09", "O 0.00 0.00 0.94", "Se 0.00 0.00 -1.90", "Se -1.61 2.77 1.63", "Se -1.66 2.85 -1.69", "W 0.00 3.79 -0.03", "Se 1.61 2.77 1.63", "Se 1.66 2.85 -1.69", "W 3.29 3.79 0.00", "Se 4.93 2.85 1.68", "Se 4.95 2.86 -1.65", "W -3.28 -1.89 -0.03", "Se -1.59 -2.78 1.63", "Se -1.64 -2.86 -1.69", "W 0.00 -1.79 -0.09", "Se 1.59 -2.78 1.63", "Se 1.64 -2.86 -1.69", "Se -3.20 0.01 1.63", "Se -3.30 0.01 -1.69"], "landing_from_above": ["K 0.02 0.03 3.40", "W 3.28 -1.90 -0.03", "W 1.56 0.90 -0.11", "Se 3.21 0.01 1.62", "Se 3.31 0.01 -1.69", "W 4.93 0.96 0.01", "W -1.56 0.90 -0.11", "O 0.00 0.00 0.92", "Se 0.00 0.00 -1.91", "Se -1.61 2.77 1.62", "Se -1.66 2.86 -1.70", "W 0.00 3.79 -0.03", "Se 1.61 2.77 1.62", "Se 1.66 2.86 -1.69", "W 3.30 3.79 0.01", "Se 4.94 2.85 1.68", "Se 4.96 2.86 -1.65", "W -3.28 -1.90 -0.03", "Se -1.60 -2.78 1.62", "Se -1.64 -2.87 -1.70", "W 0.00 -1.80 -0.11", "Se 1.59 -2.77 1.62", "Se 1.64 -2.87 -1.70", "Se -3.20 0.01 1.62", "Se -3.31 0.01 -1.69"], "landing_from_below": ["K 0.01 2.25 -4.30", "W 3.27 -1.89 -0.03", "W 1.55 0.88 -0.10", "Se 3.20 0.01 1.62", "Se 3.30 0.01 -1.69", "W 4.93 0.96 0.01", "W -1.56 0.88 -0.10", "O 0.00 -0.01 0.92", "Se 0.00 -0.02 -1.91", "Se -1.61 2.76 1.62", "Se -1.68 2.85 -1.67", "W 0.00 3.79 -0.03", "Se 1.62 2.77 1.61", "Se 1.69 2.86 -1.67", "W 3.31 3.81 0.01", "Se 4.94 2.85 1.68", "Se 4.97 2.86 -1.65", "W -3.28 -1.89 -0.03", "Se -1.59 -2.78 1.62", "Se -1.64 -2.88 -1.69", "W 0.00 -1.80 -0.10", "Se 1.59 -2.78 1.62", "Se 1.64 -2.88 -1.69", "Se -3.20 0.01 1.62", "Se -3.31 0.01 -1.69"], "top_of_the_path": ["K 1.06 0.66 -0.79", "W 3.37 -1.96 -0.07", "W 3.10 1.80 -0.06", "Se 3.42 -0.05 1.59", "Se 3.68 -0.07 -1.74", "W 5.37 0.71 0.03", "W -1.91 0.65 -0.24", "O -0.49 -0.27 0.68", "Se -0.77 -0.45 -2.33", "Se -1.53 2.59 1.48", "Se -1.59 2.74 -1.71", "W 0.01 3.96 -0.06", "Se 1.67 3.02 1.60", "Se 1.79 3.26 -1.74", "W 3.32 4.31 0.03", "Se 4.87 2.81 1.63", "Se 4.94 2.85 -1.58", "W -3.46 -2.00 -0.07", "Se -1.76 -2.87 1.60", "Se -1.92 -3.10 -1.79", "W -0.32 -2.01 -0.26", "Se 1.48 -2.65 1.50", "Se 1.59 -2.81 -1.75", "Se -3.38 -0.11 1.62", "Se -3.66 -0.12 -1.80"]}, "run_times": ["relaxation with r²SCAN+rVV10 in our DFT code (3 atoms): 8 s on 8 vCPUs (AMD EPYC).", "starting structures, relaxed by the learned potential PET-MAD-S 1.6 (81 atoms): 41 s on 4 vCPUs (AMD EPYC).", "r²SCAN+rVV10 relaxations in our DFT code, with searches for lower electronic states, 11 runs (81 to 82 atoms): 166 to 3,520 s each on 16 vCPUs (AMD EPYC, Intel Xeon).", "a search for resting places and paths, by the learned potential PET-MAD-S 1.6 (82 atoms): 1,358 s on 8 vCPUs (AMD EPYC).", "r²SCAN+rVV10 climbing elastic band in our DFT code, with a search for lower electronic states at its top, 2 runs (82 atoms): 4,395 to 4,878 s each on 16 vCPUs (AMD EPYC, Intel Xeon).", "single points in our DFT code, with searches for lower electronic states, by r²SCAN+rVV10, rev-vdW-DF2, RPBE, 5 runs (1 to 82 atoms): 37 to 4,041 s each on 16 vCPUs (AMD EPYC, Intel Xeon).", "HSE06+rVV10 single point in our DFT code, started from r²SCAN+rVV10's, with searches for lower electronic states, 3 runs (82 atoms): 101 to 244 s each on one H100.", "single points in our DFT code, with searches for lower electronic states, by r²SCAN+rVV10 (81 atoms): 762 s on 16 vCPUs (Intel Xeon).", "HSE06+rVV10 single point in our DFT code, started from r²SCAN+rVV10's, with searches for lower electronic states, 2 runs (1 to 81 atoms): 16 to 51 s each on one H200.", "r²SCAN+rVV10 relaxation of the solid metal in our DFT code (1 atoms): 11 s on 8 vCPUs (AMD EPYC)."]}